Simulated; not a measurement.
{"material": "amorphous La₅₄Hf₄₆ oxide", "nominal_atomic_percent": {"Hf": 16.85, "La": 19.78, "O": 63.37}, "how_its_cells_were_made": "The learned potential PET-MAD-S 1.6 cooled 6 melts of about 101 atoms (starting temperature 4300 to 4500 K) at 94 to 99 K/ps, with its pressure corrected to DFT's, to 45% of their starting temperature, and then to 300 K in a few ps. VASP, in r²SCAN+rVV10 without spin, then relaxed each glass's atoms and volume at 0 K. Springs kept the hot anions from pairing. So fast a quench leaves more disorder than a real glass has, and the composition may really crystallise or unmix.", "cell": "Number 3 of 6. One cell's values scatter about the glass's.", "atoms_in_the_cell": {"Hf": 17, "La": 20, "O": 64}, "structure": {"method": "A learned potential's quench, last relaxed in r²SCAN+rVV10 by our DFT code.", "cubic_cell_side_angstrom": 11.71, "positions_angstrom": {"Hf": [[8.24, 3.88, 11.11], [7.26, 5.09, 2.32], [1.21, 0.66, 8.18], [8.34, 1.92, 2.04], [10.19, 1.9, 5.66], [5.55, 8.8, 5.74], [2.08, 3.65, 11.33], [3.96, 1.72, 9.82], [5.95, 5.63, 7.6], [7.67, 10.23, 8.65], [10.1, 0.79, 10.82], [6.88, 8.1, 0.17], [10.83, 8.92, 0.0], [5.09, 5.11, 10.79], [3.02, 7.57, 0.17], [0.17, 6.06, 5.93], [11.45, 5.92, 11.61]], "La": [[1.68, 2.87, 5.51], [9.17, 7.08, 9.18], [6.61, 11.68, 11.67], [10.88, 4.41, 2.84], [10.44, 9.69, 6.26], [4.37, 9.69, 9.72], [0.88, 7.97, 2.94], [7.55, 11.3, 4.61], [3.74, 6.13, 4.21], [4.17, 9.79, 2.64], [8.99, 8.02, 3.21], [5.7, 3.06, 4.61], [11.1, 3.66, 8.62], [11.38, 11.37, 3.01], [4.78, 0.18, 6.91], [8.79, 5.27, 5.9], [2.2, 9.6, 6.2], [2.17, 6.25, 8.65], [7.37, 2.25, 8.08], [1.99, 11.49, 0.11]], "O": [[0.68, 4.43, 0.95], [4.45, 5.6, 8.93], [6.59, 1.33, 6.02], [0.82, 4.89, 10.12], [6.62, 4.16, 6.51], [10.4, 7.29, 5.12], [9.32, 2.58, 9.89], [9.75, 5.2, 10.71], [11.18, 7.5, 10.27], [9.33, 9.18, 8.27], [0.06, 2.0, 7.1], [6.78, 8.93, 9.85], [4.42, 0.38, 11.3], [8.6, 11.47, 10.03], [8.76, 5.47, 3.6], [5.15, 7.15, 11.35], [3.48, 9.53, 0.26], [6.8, 3.1, 2.65], [10.71, 6.47, 1.72], [1.0, 7.71, 0.5], [0.05, 1.55, 4.36], [10.82, 9.22, 1.96], [1.3, 4.71, 7.02], [8.96, 3.91, 1.37], [6.93, 10.04, 6.79], [1.29, 7.52, 6.78], [10.46, 5.81, 7.57], [3.22, 7.54, 2.21], [2.9, 11.67, 9.18], [9.4, 0.23, 6.35], [1.19, 5.93, 4.15], [5.04, 6.8, 6.26], [5.08, 10.72, 4.8], [1.96, 1.94, 0.56], [3.74, 8.51, 4.66], [4.23, 3.3, 11.07], [6.67, 4.9, 0.33], [5.01, 2.25, 8.28], [0.54, 10.67, 7.52], [6.09, 11.58, 9.01], [4.29, 9.52, 7.35], [7.57, 6.67, 7.5], [7.25, 0.29, 2.28], [7.58, 2.04, 0.04], [3.12, 5.52, 11.46], [7.37, 7.06, 1.77], [1.94, 10.66, 2.29], [9.54, 10.21, 4.13], [5.8, 5.31, 3.64], [8.9, 8.47, 11.53], [3.6, 3.8, 4.73], [10.95, 4.19, 5.18], [6.9, 4.5, 9.51], [0.56, 9.7, 4.59], [9.21, 3.15, 6.97], [6.97, 8.69, 4.36], [2.19, 2.62, 9.48], [9.06, 1.9, 3.95], [2.53, 0.89, 6.57], [11.68, 1.2, 9.74], [6.16, 9.61, 1.07], [10.06, 1.11, 1.11], [11.28, 10.77, 11.29], [2.78, 8.04, 9.87]]}}, "density": {"method": "The volume that VASP's r²SCAN+rVV10 gave after the learned potential's quench.", "known_error": "It was 4% from the measured density (root mean square) in 45 oxide glasses and dense films.", "g_per_cm3": 7.07}, "thermal_conductivity": {"method": "Calculated by the harmonic theory of Allen and Feldman, in r²SCAN+rVV10 without spin, by our plane-wave PAW DFT code. That relaxed the cell's atoms again at its volume, to 0.003 eV/Å, and found its force constants by perturbation theory, at 500 eV and Γ. They were interpolated to 4×4×4 wavevectors, with the long-ranged forces of the Born charges. A mode's diffusivity sums its couplings to the others by the heat flux, and we gave that sum's delta function a Gaussian's standard deviation of 0.89 meV, which is four spacings of the lower half of the modes. The modes have Bose–Einstein statistics, and the structure is frozen at every temperature. Anharmonicity, the long free paths of sound waves, any electrons' heat and a film's interfaces are left out.", "known_error": "It usually reads low, and it failed its check on films. For about 55 bulk oxide glasses at room temperature, it gave a median 0.8 of the measured value, and 0.65 to 1.1 for eight in ten. About a quarter of those were measured as diffusivities, which we multiplied by our own heat capacities. For 19 oxide and nitride films the median was 0.8 too, but that range was 0.5 to 1.6, and it predicted the changes between one laboratory's films no better than assuming none. In–Zn and In–Ga–Zn oxides read 0.45 to 0.75, and no oxide of Hf or Zr could be checked. Other temperatures are nearly unchecked, and the cold values can be much lower still, as Si₃N₄'s was at 100 K.", "at_300_k_w_per_m_k": 0.697, "along_x_y_and_z_at_300_k_w_per_m_k": [0.758, 0.649, 0.684], "by_temperature_w_per_m_k": {"100 K": 0.394, "150 K": 0.515, "200 K": 0.6, "250 K": 0.657, "300 K": 0.697, "400 K": 0.745, "500 K": 0.771, "600 K": 0.787}}, "dielectric_response": {"method": "Perturbation theory in r²SCAN+rVV10 by our DFT code, on a shifted 2×2×2 mesh, with the ions' part from the harmonic modes at Γ. One soft mode can dominate that part in a cell.", "known_error": "These weren't themselves checked against measurements. In 356 oxide cells both constants were a median 2% above those of a method in VASP, whose static constant erred by about 25% against measured oxides. That one was 1.6 to 1.8 times too high for five of nine films with much La or Zr, and only 0.4 to 0.6 of the four highest measured constants, those of Nb₂O₅, SrTa₂O₆, LaLuO₃ and a bismuth borate.", "electronic_dielectric_constant": 4.02, "static_dielectric_constant": 19.8, "mean_born_charges_e": {"Hf": 4.71, "La": 4.13, "O": -2.54}}, "run_times": ["r²SCAN+rVV10 relaxation, perturbation theory with a field and Allen–Feldman sums in our DFT code (101 atoms): 974 s on 16 vCPUs (AMD EPYC)."]}